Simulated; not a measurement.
{"formula": "Ce2CdN2Te2", "space_group": "P4_2/nmc", "property": "refractive index and optical absorption", "method": {"name": "r²SCAN by independent particles, moved to HSE06's gap, without excitons, local fields, phonons or spin–orbit coupling", "program": "dft", "known_error": "In our tests on 54 crystals with direct gaps over 1.2 eV, it missed the refractive index measured below the gap by 3% on average, while Abbe numbers were about a quarter too high, and absorption near the edge was often only half the measured."}, "notes": ["If p, d or f levels of Te form a band edge, spin–orbit coupling mixes them, which can brighten a weak or forbidden transition, though not one that parity forbids, and can shrink the spread between polarisations. r²SCAN misplaces the f levels of Ce, so the transitions from or to them are unreliable.", "The onsets share the error of HSE06's gap. In our three tests on gaps that end in an empty f level, HSE06 without spin–orbit coupling lay 0 to 1.1 eV above the measured optical gap.", "The remaining notes are on the crystal's structure and ground state.", "With spin–orbit coupling a gap in r²SCAN is usually too narrow, so it needn't be nearer the real one than the gap without."], "caution": "Some of these results are doubtful; see the notes after them.", "values": {"refractive_index_at_long_wavelengths": 3.31, "electronic_permittivity": 10.9, "refractive_index_at_589_nm": 3.91, "refractive_index_at_589_nm_by_polarisation": {"across c": 3.9, "along c": 3.92}, "birefringence_at_long_wavelengths": 0.153, "birefringence_at_589_nm": 0.018, "abbe_number": null, "onset_of_direct_absorption_at_1_per_μm_eV": 1.33, "onset_above_band_gap_eV": 0.03, "onset_of_direct_absorption_at_10_per_μm_eV": 1.64, "direct_absorption_at_589_nm_per_μm": 17, "efficiency_of_an_ideal_solar_cell_0.5_μm_thick_by_direct_absorption_percent": 32.3}, "structure": {"origin_choice": 2, "cell": {"a": 4.075, "c": 19.895}, "sites": [["Ce", "4d", 0.25, 0.25, 0.0542], ["Cd", "2a", 0.75, 0.25, 0.75], ["N", "4c", 0.75, 0.25, 0.5006], ["Te", "4d", 0.25, 0.25, 0.3481]], "relaxed_in": "r²SCAN", "starting_structure": "a calculated one, made by putting other elements into a structure from the Materials Project or the Crystallography Open Database and relaxing it with the learned potential PET-OMat"}, "ground_state": {"method": "r²SCAN", "program": "dft", "energy_above_hull_meV_per_atom": 45, "magnetic_order": "none"}, "notes_on_the_results": {"notes": ["Every transition is moved up by 0.64 eV, which makes the least direct gap 1.31 eV, as in HSE06. That is also its band gap.", "The transition across r²SCAN's least direct gap, at Γ, is weak: its Kane energy 2|p|²/m is 0.10 eV, as a mean over polarisations (0.14 across c and 0.00 along c). Several states lie at each end, and the Kane energy is summed over those at one end. The first transition at that point whose mean Kane energy is 1 eV or more lies 2.13 eV higher.", "Some polarisation reaches 1 per μm at 1.32 eV, and at 1.58 eV all of them do, a spread of 0.26 eV. By axis, it is first reached at 1.32 eV across c and 1.58 eV along c.", "Up to 8 eV, the mean ε₂, smoothed by 0.1 eV, has peaks of 15 at 2.7 eV, 10 at 4.8 eV and 9.2 at 6.2 eV.", "Light of 589 nm lies above the direct gap, so the index there is the real part of a complex one, which we haven't tested and which can change fast with the wavelength. The mean index rises by 0.1452 from 656 to 486 nm, for an Abbe number of 20.0, which doesn't count, since the crystal absorbs at or near those wavelengths.", "Sunlight (AM1.5G) offers 35.7 mA/cm² above the band gap of 1.31 eV, of which a film 500 nm thick on a mirror, with no reflection at its front, absorbs 34.7. With only the radiative loss of a perfect absorber with that gap, a film's efficiency would be 32.3%.", "Spin–orbit coupling, which is left out, narrows the least direct gap by 0.32 eV, and may move the onsets by as much. A solar cell's efficiency could be far from this one.", "The remaining notes are on the crystal's structure and ground state.", "Without spin–orbit coupling, a narrow gap in r²SCAN of a compound of Sb, Te, Hg or Tl can be too wide as well as too narrow."]}, "run_times": {"this_property": ["HSE06 single point with band energies (14 atoms, 50 k-points, bands at 4 k-points): 3.6 min on 16 vCPUs (Intel Xeon).", "r²SCAN single point with independent-particle optics (14 atoms, 98 k-points, 196 bands, k·p interpolation between the k-points): 1.8 min on 4 vCPUs (Intel Xeon).", "r²SCAN single point with independent-particle optics (14 atoms, 98 k-points, 1 k-point for the optics, 69 empty bands): 42 s on 4 vCPUs (Intel Xeon).", "Together these used 67 vCPU-minutes."]}}